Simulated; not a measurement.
{"formula": "Ag2Zr3OF12", "space_group": "R-3m", "property": "electronic permittivity and Born charges", "method": {"name": "HSE06 perturbation theory, with the ions held, on the structure from r²SCAN", "program": "dft", "known_error": "In our tests of HSE06 on 19 crystals without moments, the electronic permittivity was typically 2% from the measured one, and at worst 35% too low."}, "notes": ["The indices and the reflectance, at normal incidence, hold well below the gap and above the vibrations, and the polarisability is by Clausius and Mossotti's relation. A single permittivity is a mean over directions, and the single index and the reflectance follow from the mean electronic permittivity. The principal indices are listed lowest first, and the birefringence is their spread.", "Tensors have x along a and y in the plane of a and b, and a Born tensor is that of the atom at its site's listed position, with a row for each direction of the field. An element's sites are numbered in the structure's order.", "The structure's stability wasn't tested in HSE06.", "The remaining notes are on the crystal's structure and ground state.", "r²SCAN puts Cu's and Ag's filled d levels too high, so such a compound's gap is typically 1 to 2 eV too narrow, and can close."], "values": {"electronic_permittivity": 2.75, "refractive_index": 1.66, "principal_refractive_indices": [1.656, 1.658, 1.658], "birefringence": 0.002, "reflectance_below_the_gap": 0.061, "electronic_polarisability_Å3_per_formula_unit": 20.0, "electronic_permittivity_tensor": [[2.75, 0, 0], [0, 2.75, 0], [0, 0, 2.74]], "born_charges_e": [{"site": "Ag1", "mean": 1.48, "tensor": [[1.7, 0, 0], [0, 1.7, 0], [0, 0, 1.04]]}, {"site": "Ag2", "mean": 1.48, "tensor": [[1.47, 0, 0], [0, 1.47, 0], [0, 0, 1.5]]}, {"site": "Ag3", "mean": 1.44, "tensor": [[1.41, 0, 0], [0, 1.41, 0], [0, 0, 1.52]]}, {"site": "Zr", "mean": 4.9, "tensor": [[5.23, -0.58, -0.17], [-0.58, 4.56, 0.1], [0.01, -0.01, 4.9]]}, {"site": "O", "mean": -2.22, "tensor": [[-2.82, 0, 0], [0, -2.82, 0], [0, 0, -1.02]]}, {"site": "F1", "mean": -1.26, "tensor": [[-1.11, 0, 0], [0, -0.8, -0.33], [0, -0.18, -1.87]]}, {"site": "F2", "mean": -1.39, "tensor": [[-1.19, -0.84, -0.03], [-0.84, -2.16, 0.02], [-0.04, 0.03, -0.82]]}, {"site": "F3", "mean": -1.23, "tensor": [[-0.94, 0.19, -0.02], [0.19, -0.72, 0.01], [-0.06, 0.03, -2.03]]}, {"site": "F4", "mean": -1.25, "tensor": [[-1.45, -0.08, -0.23], [-0.08, -1.54, 0.13], [-0.18, 0.11, -0.77]]}]}, "structure": {"cell": {"a": 7.655, "c": 26.946}, "sites": [["Ag", "3a", 0, 0, 0], ["Ag", "3b", 0, 0, 0.5], ["Ag", "6c", 0, 0, 0.1328], ["Zr", "18h", 0.1515, 0.8485, 0.2665], ["O", "6c", 0, 0, 0.2831], ["F", "18f", 0.3466, 0, 0], ["F", "18h", 0.1119, 0.8881, 0.5868], ["F", "18h", 0.1425, 0.8575, 0.1931], ["F", "18h", 0.1605, 0.8395, 0.9179]], "relaxed_in": "r²SCAN", "starting_structure": "a guess, made by putting other elements into another crystal's structure, and relaxing or resizing it with learned potentials"}, "ground_state": {"method": "r²SCAN", "program": "dft", "energy_above_hull_meV_per_atom": 0, "magnetic_order": "none"}, "run_times": {"this_property": ["HSE06 single point (36 atoms, 2×2×2 k-mesh): 17 s on 16 vCPUs (Intel Xeon).", "HSE06 DFPT permittivity and Born charges with their ground state (36 atoms, 2×2×2 k-mesh, further k-points of its own for the field's response): 1.9 min on 16 vCPUs (Intel Xeon).", "Together these used 35 vCPU-minutes."]}}